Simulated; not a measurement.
{"formula": "CuInS2", "space_group": "I-42d", "property": "point defect", "of": {"defect": "Cu vacancy"}, "method": {"name": "r²SCAN supercell at one k-point, searched from several starting structures in PBEsol, corrected for its size, and set against HSE06's band edges", "program": "VASP 6.6.1, with our DFT code for the band edges and the permittivity, and pydefect 0.10.1 for the correction", "known_error": "This sort of defect wasn't checked systematically, but donors' levels deeper than 0.1 eV were 0.4 eV from measured ones on average, and anion vacancies' 0.6 eV; formation energies were 0.5 eV off for Schottky and Frenkel pairs, nearly all in halides, and a like calculation of neutral oxygen vacancies was 0.8 eV off."}, "notes": ["The remaining notes are on the crystal's structure and ground state.", "r²SCAN puts Cu's and Ag's filled d levels too high, so such a compound's gap is typically 0.6 to 1.1 eV too narrow, and can close."], "caution": "Some of these results are doubtful; see the notes after them.", "structure": {"cell": {"a": 5.522, "c": 11.131}, "sites": [["Cu", "4a", 0, 0, 0], ["In", "4b", 0, 0, 0.5], ["S", "8d", 0.2217, 0.25, 0.125]], "relaxed_in": "r²SCAN", "starting_structure": "a measured one from the Crystallography Open Database"}, "values": {"host_band_gap_eV": 1.19, "stable_charges": [0, -1], "transition_levels": [{"charges": "0/-1", "above_valence_band_eV": 0.07, "below_conduction_band_eV": 1.13, "kind": "shallow acceptor"}], "formation_energy_with_fermi_level_at_valence_band_top_eV": {"0": 0.79, "-1": 0.85}, "formation_energy_with_fermi_level_in_mid_gap_eV": 0.26, "growth_for_these_energies": {"favours_the_defect": "most", "chemical_potentials_from_elements_at_0_K_eV": {"Cu": -0.59}, "in_equilibrium_with": ["solid Cu₂InS₃ from Alexandria", "solid CuIn₅S₈ from the Materials Project"]}, "opposite_growth": {"chemical_potentials_from_elements_at_0_K_eV": {"Cu": 0.0}, "in_equilibrium_with": ["elemental Cu"], "adds_to_formation_energy_eV": 0.59}}, "ground_state": {"method": "r²SCAN", "program": "our DFT code", "energy_above_hull_meV_per_atom": 0, "magnetic_order": "none"}, "notes_on_the_results": {"notes": ["Charges from +1 to −1 were calculated, in a supercell of 48 atoms whose images lie 10.4 Å apart. There, at one mean-value k-point, away from Γ, VASP relaxed six defect structures with PBEsol, and then, with r²SCAN, the best at each charge that the defect held. A relaxation stops, often at its first step in the second functional, once it is predicted to gain under 4 meV more in the first or 8 meV in the second, and that gain is counted. One that runs out of steps may have up to 50 meV left. The size correction (after Kumagai and Oba) uses a static permittivity of 11.0 to 11.5 by axis, from our DFT code's perturbation theory with r²SCAN. That functional gives this crystal a direct gap of only 0.36 eV, so the permittivity is a rough one, from a coarse k-mesh that avoids the points of high symmetry.", "Aligned by the mean electrostatic potential, HSE06's valence-band top lies 0.69 eV below r²SCAN's, and its conduction-band bottom 0.13 eV above r²SCAN's, whose gap is 0.38 eV with the supercell's settings. Unless it is said below, a deep level stays put while those edges move, so its depth changes by that edge's shift.", "The level (0/−1) is shallow: no deeper state of its hole was found by a search that began in PBEsol, and a hydrogen-like model with a calculated band mass of 0.61 free-electron masses binds it by roughly 0.066 eV.", "At a charge of −1, its 4 nearest S (at first 2.31 Å away) move by under 0.05 Å on average.", "With the Fermi level less than 0.34 eV below the conduction-band bottom its energy is below zero, so it would form until it had pushed the Fermi level back."]}, "run_times": {"this_property": ["Our DFT code, r²SCAN single point (8 atoms, 75 k-points): 6 s on 4 vCPUs (AMD EPYC).", "Our DFT code, HSE06 single point (8 atoms, 5×5×5 k-mesh): 32 s on 16 vCPUs (AMD EPYC).", "Our DFT code, r²SCAN single point with band energies (8 atoms, 147 k-points, bands at 4 k-points): 9 s on 4 vCPUs (AMD EPYC).", "Our DFT code, r²SCAN DFPT permittivity and Born charges with their ground state (8 atoms, 75 k-points): 8.7 min on 4 vCPUs (AMD EPYC).", "Our DFT code, r²SCAN DFPT Γ-point phonons with their ground state (8 atoms, 75 k-points): 4.8 min on 16 vCPUs (AMD EPYC).", "pydefect, finite-size charge corrections, 5 runs: 2 s each on 4 vCPUs (Intel Xeon), summing to 10 s.", "Its runs, timed or not, include those on the perfect crystal, and any on an element, but not those behind its hull of competing phases."]}}